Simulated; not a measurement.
{"formula": "C15H13Cl3EuN3O", "space_group": "P-1", "property": "relaxed structure and formation energy", "method": {"name": "r²SCAN+rVV10", "program": "dft", "known_error": "On molecular and organic crystals with hydrogen in our tests, none with a Hubbard U, it put 14 formation energies 0.1 eV per atom below their measured enthalpies, and made volumes 5% too small, on average. Its competing phases and elements may have used any of our builds. Put on one zero, their energies agreed within 0.13 meV per atom in nine of ten, but about one magnetic run in fifty ended in another state."}, "notes": ["The hull is built from a list of measured and predicted phases of these elements, in the same method. Most of those were relaxed by a learned potential and then loosely by DFT, which in a few left the potential's cell as it was.", "The formation energy leaves out zero-point energy, which matters with so much hydrogen.", "The cohesive energy is relative to free atoms, and not to free molecules.", "An organic compound can lie far above the hull and still keep, since its bonds change only over high barriers.", "The groups are judged by their atoms' distances, and leave out bonds to metals.", "A label such as N1 counts that element's sites, in the structure's order.", "Our list of phases has no other structure of this formula, so none was compared.", "r²SCAN puts Eu's filled 4f levels too high, which narrows the gap of a compound of divalent Eu or closes it, and its volume can be 5% too small. It also binds trivalent Eu too weakly, by about 0.6 eV for each Eu atom beyond its usual error, in our test against measurement.", "Beside the open 4f shell of trivalent Ce, Eu or Yb, the gap in r²SCAN+rVV10 usually opens at the 4f levels, and was 4 to 8 times too narrow in our tests on five oxides.", "r²SCAN+rVV10 can choose the wrong magnetic order, or give one to a crystal that really has none."], "caution": "Some of these results are doubtful; see the notes after them.", "values": {"formation_energy_eV_per_atom": -0.35, "energy_above_hull_meV_per_atom": 204, "cohesive_energy_eV_per_atom": 5.06, "band_gap_eV": 0.12, "gap_is_direct": false, "least_direct_gap_eV": 0.14, "density_g_per_cm3": 2.12, "volume_Å3_per_atom": 11.1, "magnetic_order": "ferromagnetic", "kind_of_order_is_decided_in_this_method": false, "net_moment_μB_per_formula_unit": 6.0, "covalent_groups_of_non_metals_per_formula_unit": {"C15H11N3": 1, "H2O": 1}, "dimensions_of_bonding": 0, "is_polar": false, "nearest_neighbours_Å": {"H–O": 0.98, "H–C": 1.08, "N–C": 1.34, "H–Cl": 2.19, "Eu–O": 2.48}, "neighbours": {"N1, N2 and N3": "2 C at 1.34 to 1.35 Å (118 to 119° apart) and 1 Eu at 2.55 to 2.59 Å", "H1": "1 O at 0.98 Å, facing 1 Cl at 2.19 Å (O–H···Cl 158°)", "H2, H4, H5, H6, H7, H8, H9, H10, H11, H12 and H13": "1 C at 1.08 to 1.09 Å", "H3": "1 O at 0.98 Å, facing 1 Cl at 2.26 Å (O–H···Cl 157°)", "Eu": "1 O at 2.48 Å, 3 N (1 at 2.55, 1 at 2.56 and 1 at 2.59 Å) and 4 Cl (1 at 2.73, 1 at 2.76 and 2 at 2.82 Å)", "C1, C3, C8 and C13": "1 N at 1.34 to 1.35 Å and 2 C at 1.39 to 1.48 Å", "C2, C4, C5, C7, C9, C10, C12, C14 and C15": "1 H at 1.08 to 1.09 Å and 2 C at 1.38 to 1.40 Å (C–C–C 118 to 120°)", "C6 and C11": "1 H at 1.08 Å, 1 N at 1.34 Å and 1 C at 1.39 Å (N–C–C 123°)", "O": "2 H at 0.98 Å (102° apart) and 1 Eu at 2.48 Å", "Cl1": "2 H at 2.58 and 2.60 Å (bonded to other atoms) and 2 Eu at 2.82 Å (Eu–Cl–Eu 110°)", "Cl2 and Cl3": "1 H at 2.19 to 2.26 Å (bonded to another atom) and 1 Eu at 2.73 to 2.76 Å"}, "lowest_mixture_of_other_formulas": [{"formula": "NH4Cl", "space_group": "P-43m", "share_of_atoms": 0.417, "formation_energy_eV_per_atom": -0.706, "structure_is_from": "the Materials Project"}, {"formula": "C", "share_of_atoms": 0.406}, {"formula": "Eu2O2Cl", "space_group": "P-3m1", "share_of_atoms": 0.069, "formation_energy_eV_per_atom": -3.252, "structure_is_by_analogy": true}, {"formula": "NH3", "space_group": "P2_13", "share_of_atoms": 0.056, "formation_energy_eV_per_atom": -0.365, "structure_is_from": "the Materials Project"}, {"formula": "CH4", "space_group": "I-43m", "share_of_atoms": 0.052, "formation_energy_eV_per_atom": -0.258, "structure_is_from": "the Materials Project"}], "energy_above_that_mixture_meV_per_atom": 204}, "structure": {"cell": {"a": 9.683, "b": 9.816, "c": 10.015, "alpha": 94.79, "beta": 109.42, "gamma": 113.21}, "sites": [["N", "2i", 0.1298, 0.3565, 0.2153], ["N", "2i", 0.2043, 0.7528, 0.8854], ["N", "2i", 0.332, 0.8055, 0.6822], ["H", "2i", 0.0414, 0.9196, 0.394], ["H", "2i", 0.0456, 0.3018, 0.8548], ["H", "2i", 0.168, 1.0329, 0.5395], ["H", "2i", 0.161, 0.6819, 0.1962], ["H", "2i", 0.2038, 0.0441, 0.2218], ["H", "2i", 0.3031, 0.8092, 0.4704], ["H", "2i", 0.3108, 0.0883, 0.0299], ["H", "2i", 0.3418, 0.3902, 0.9448], ["H", "2i", 0.3576, 0.4334, 0.3807], ["H", "2i", 0.4004, 0.0982, 0.4788], ["H", "2i", 0.4091, 0.1678, 0.8943], ["H", "2i", 0.4584, 0.7563, 0.2765], ["H", "2i", 0.5069, 0.4694, 0.219], ["Eu", "2i", 0.0296, 0.7275, 0.62], ["C", "2i", 0.0431, 0.3249, 0.0702], ["C", "2i", 0.1169, 0.3336, 0.971], ["C", "2i", 0.1334, 0.7179, 0.9808], ["C", "2i", 0.2217, 0.7173, 0.123], ["C", "2i", 0.2846, 0.3841, 0.0222], ["C", "2i", 0.292, 0.4079, 0.2634], ["C", "2i", 0.3341, 0.0857, 0.2491], ["C", "2i", 0.3655, 0.7935, 0.9294], ["C", "2i", 0.375, 0.4255, 0.1715], ["C", "2i", 0.387, 0.758, 0.1677], ["C", "2i", 0.3922, 0.8316, 0.5795], ["C", "2i", 0.3949, 0.1123, 0.1418], ["C", "2i", 0.437, 0.8308, 0.8205], ["C", "2i", 0.4429, 0.1158, 0.3917], ["C", "2i", 0.4611, 0.7983, 0.071], ["O", "2i", 0.1213, 0.9257, 0.4882], ["Cl", "2i", 0.0044, 0.568, 0.3581], ["Cl", "2i", 0.0859, 1.0005, 0.7818], ["Cl", "2i", 0.2589, 0.2881, 0.5662]], "relaxed_in": "r²SCAN+rVV10", "before_relaxation": {"source": "a measured one from the Crystallography Open Database", "space_group": "P-1", "cell": {"a": 9.739, "b": 9.9, "c": 10.141, "alpha": 94.72, "beta": 109.9, "gamma": 112.47}, "sites": [["N", "2i", 0.1246, 0.3576, 0.2174], ["N", "2i", 0.2038, 0.7487, 0.8843], ["N", "2i", 0.3304, 0.799, 0.6846], ["H", "2i", 0.042, 0.897, 0.393], ["H", "2i", 0.0581, 0.3129, 0.8794], ["H", "2i", 0.157, 0.995, 0.531], ["H", "2i", 0.1746, 0.6998, 0.1866], ["H", "2i", 0.2277, 0.059, 0.223], ["H", "2i", 0.3202, 0.8045, 0.4885], ["H", "2i", 0.3264, 0.0958, 0.0446], ["H", "2i", 0.3369, 0.4001, 0.9696], ["H", "2i", 0.3458, 0.4368, 0.3673], ["H", "2i", 0.4084, 0.1087, 0.46], ["H", "2i", 0.4276, 0.1691, 0.8986], ["H", "2i", 0.4506, 0.7697, 0.2621], ["H", "2i", 0.4839, 0.4734, 0.2182], ["Eu", "2i", 0.032, 0.7238, 0.6226], ["C", "2i", 0.0417, 0.3277, 0.0733], ["C", "2i", 0.1188, 0.3401, 0.9788], ["C", "2i", 0.1359, 0.7185, 0.9802], ["C", "2i", 0.2249, 0.7239, 0.123], ["C", "2i", 0.2845, 0.3923, 0.032], ["C", "2i", 0.2868, 0.4119, 0.2678], ["C", "2i", 0.3383, 0.0943, 0.2462], ["C", "2i", 0.3655, 0.7914, 0.9304], ["C", "2i", 0.3711, 0.4328, 0.1789], ["C", "2i", 0.389, 0.7656, 0.1676], ["C", "2i", 0.3918, 0.8238, 0.5838], ["C", "2i", 0.3973, 0.1177, 0.1406], ["C", "2i", 0.4361, 0.8255, 0.8218], ["C", "2i", 0.4452, 0.1238, 0.3865], ["C", "2i", 0.4615, 0.8011, 0.072], ["O", "2i", 0.119, 0.9151, 0.4882], ["Cl", "2i", 0.0053, 0.5676, 0.3615], ["Cl", "2i", 0.0869, 0.9934, 0.7753], ["Cl", "2i", 0.2505, 0.288, 0.558]]}}, "measured": ["Measured at an unlisted temperature: a = 9.739 Å, b = 9.900 Å, c = 10.141 Å, α = 94.72°, β = 109.90° and γ = 112.47° (Lhoste et al., Dalton transactions, 2011; COD 7016433). The relaxed volume is 3.0% smaller. In the measured cell, the relaxed fractional coordinates put every atom but H within 0.13 Å of its measured place, and every H within 0.35 Å. A measured place of H is often rough, above all where it was found with X-rays, which hardly see H and put it too near the atom that it is bonded to."], "notes_on_the_results": {"notes": ["DFT reaches this structure both by itself and after a learned potential has taken the relaxation's first steps. No distortion of lower symmetry was looked for, except any that an order of spins or orbitals brings, so the crystal may be unstable against one.", "Another state ties with parallel spins, which are shown by convention.", "The lowest orders that were compared lie within 1 meV per magnetic atom of each other, so in this method the crystal would order only below about 10 K, if at all, unless other pairs of spins couple more strongly.", "Through its 3 N, 1 O and 4 Cl, Eu shares an edge with 1 Eu. That count leaves out C.", "The strongest bonds, judged by their lengths, form separate Eu₂C₃₀O₂N₆H₂₆Cl₆ groups, and the shortest contact between those is H–Cl at 2.19 Å. Between atoms other than H it is O–Cl at 3.12 Å.", "The formation energy is relative to N₂ molecules, H₂ molecules, distorted bcc Eu (antiferromagnetic in r²SCAN+rVV10), graphite, O₂ molecules and Cl₂ molecules.", "Its Eu has a moment of about 6 μB, which marks it as trivalent, or nearly so. The real trivalent ion has no moment in its ground state, since its orbital moment, which is left out here, cancels its spin. r²SCAN+rVV10 also puts its one empty majority-spin 4f level at or just above the Fermi level, which closes any real gap or makes it far too narrow.", "The magnetic order is undecided, since the lowest states are too close to rank with confidence.", "The band gap runs from the top of the valence bands at the zone-boundary point k = (0, 0, 0.5) in the minority spin to the bottom of the conduction bands at Γ in the other. The least direct gap within one spin lies at the zone-boundary point k = (0, 0, 0.5). Here k is in the reciprocal axes of the conventional cell."]}, "run_times": {"relaxation_and_ground_state": ["The learned potential PET-OMat, first guess at the structure, which DFT may not use (72 atoms): 39 s on 4 vCPUs (AMD EPYC).", "r²SCAN+rVV10 single point, 27 runs (spin-polarised): from 18 s (72 atoms, 3×3×3 k-mesh, light settings) to 2.0 min (72 atoms, 4×4×4 k-mesh) on 16 vCPUs, summing to 20 min.", "r²SCAN+rVV10 relaxation, 6 runs (spin-polarised): from 32 s (72 atoms, 3×3×3 k-mesh, 2 steps) to 3.3 min (72 atoms, 48 k-points, 12 steps) on 16 vCPUs (AMD EPYC), summing to 9.9 min.", "r²SCAN+rVV10 single point with band energies, 2 runs (72 atoms, 4×4×4 k-mesh, spin-polarised): 75 s (bands at 30 k-points) and 2.5 min (bands at 124 k-points) on 16 vCPUs (AMD EPYC).", "Together these used 8.9 vCPU-hours."]}}